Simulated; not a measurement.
{"formula": "CrAmTeO6", "space_group": "P-31c", "property": "band gap", "method": {"name": "HSE06, without phonons or spin–orbit coupling", "program": "our DFT code", "known_error": "We have no test on such magnets, and in our tests on four magnetic dioxides of actinides HSE06 missed the measured gap by 0.3 eV on average."}, "notes": ["Whether the gap is direct is judged in the zone of the magnetic cell, which is twice as large as the crystal's primitive cell and folds its bands.", "With americium this gap may depend on the code: in our one test, of its diiodide, VASP's was 0.4 eV narrower than our DFT code's.", "Excitations within a partly filled d shell can absorb light far below this gap.", "Spin–orbit coupling, which is left out, splits a partly filled f shell, and may change this gap markedly.", "The remaining notes are on the crystal's structure and ground state.", "Nearly all the compounds of Am from which the hull is built are copies of like elements' compounds, so a missing competing phase is likelier than usual.", "A partly filled 5f shell has several states in r²SCAN, and a calculation can end in one that is up to 0.1 eV per atom above the lowest, with another gap and another ranking of the magnetic orders. In our tests against measurement, r²SCAN bound trivalent americium too weakly, by about 0.8 eV for each Am atom, and tetravalent by 0.4. So it can make americium divalent where it really isn't.", "The ground state's moments on americium are the spins alone, without the orbital moments that spin–orbit coupling brings. In trivalent americium, the usual kind, the orbital moment cancels the spin, so americium may really have no moment.", "r²SCAN puts the filled 5f levels of americium too high and the empty ones too low, so the real gap may be much wider than r²SCAN's, as it was by 1.5 to 2 eV in our tests of three dioxides.", "r²SCAN+U can choose the wrong magnetic order, or give one to a crystal that really has none."], "caution": "The crystal's structure or ground state is in some doubt; see the notes after the results.", "structure": {"cell": {"a": 5.151, "c": 10.153}, "sites": [["Cr", "2c", "1/3", "2/3", 0.25], ["Am", "2b", 0, 0, 0], ["Te", "2d", "2/3", "1/3", 0.25], ["O", "12i", 0.0082, 0.3711, 0.644]], "relaxed_in": "r²SCAN+U (U = 1 eV on Cr)", "starting_structure": "a guess, made by putting other elements into another crystal's structure, with its cell estimated from like compounds, by learned potentials and a fit to DFT's volumes"}, "values": {"band_gap_eV": 3.27, "gap_type": "direct", "least_direct_gap_eV": 3.27, "band_gap_with_spin_orbit_eV": null, "sizes_of_the_largest_moments_within_atomic_spheres_μB": {"Am": 5.49, "Cr": 2.45}}, "ground_state": {"method": "r²SCAN+U", "program": "our DFT code", "energy_above_hull_meV_per_atom": 0, "band_gap_eV": 0.62, "band_gap_with_spin_orbit_eV": 0.5, "magnetic_order": "antiferromagnetic"}, "notes_on_the_results": {"notes": ["HSE06 with spin–orbit coupling isn't set up here for magnets. The change that the coupling makes in r²SCAN+U would leave a gap of 3.14 eV, but what it does to this partly filled shell there needn't hold in HSE06.", "The remaining notes are on the crystal's structure and ground state.", "In its magnetic order, a distortion strains the crystal by up to 0.7% and shifts atoms by up to 0.02 Å, which is averaged out in the structure that is given.", "The ground state's band edges weren't searched for again with spin–orbit coupling, so its gap with that may be too wide."]}, "run_times": {"this_property": ["Our DFT code, HSE06 single point with band energies, 2 runs (36 atoms, 16 k-points, bands at 4 k-points, spin-polarised): 22 to 29 min each on 16 vCPUs (Intel Xeon).", "Our DFT code, PBEsol+U single point, 2 runs (36 atoms, 6 k-points, spin-polarised): 28 s to 3.6 min each on 4 vCPUs (Intel Xeon).", "Our DFT code, PBEsol+U search for the lowest filling of the orbitals (36 atoms, 6 k-points, spin-polarised, light settings): 5.5 min on 4 vCPUs (Intel Xeon).", "Together these used 14 vCPU-hours."]}}